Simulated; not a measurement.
{"formula": "Sc2CoPd", "space_group": "P4/mmm", "property": "plasma frequency and Fermi velocity", "method": {"name": "r²SCAN", "program": "The DFT code and BoltzTraP2 26.3.1", "known_error": "In our tests on 28 metals, its plasma frequencies missed the measured ones by 13% in the median and were mostly too high, most of all in the magnets Fe and FeSn, at 1.7 and 2.6 times the measured."}, "notes": ["BoltzTraP2 interpolated the bands from 381 irreducible k-points. The sums over the Fermi surface are at 300 K, without spin–orbit coupling. The plasma frequency is Drude's, unscreened. All electrons are taken to have one mean free path λ, which isn't calculated. Correlations that make electrons heavier are left out.", "These are the figures of the magnetic order that is given, and can change much with that order.", "The remaining notes are on the crystal's structure and ground state.", "r²SCAN puts the magnetic metals Cr, Fe and Co too low in energy beside many of their compounds, so one that has been made can seem unstable, most of all where that element is among its competing phases.", "r²SCAN can give a metal moments that are too large, or that the real one lacks, and can choose the wrong order."], "caution": "The crystal's structure or ground state is in some doubt; see the notes after the results.", "values": {"plasma_frequency_eV": 4.62, "rms_fermi_velocity_1e5_m_per_s": 5.39, "resistivity_times_mean_free_path_1e-16_ohm_m2": 12.9, "lowest_plasma_frequency_eV": 4.25, "highest_plasma_frequency_eV": 5.28, "resistivity_times_mean_free_path_along_best_axis_1e-16_ohm_m2": 10.2, "resistivity_times_mean_free_path_along_worst_axis_1e-16_ohm_m2": 14.9}, "structure": {"cell": {"a": 4.542, "c": 3.274}, "sites": [["Sc", "2e", 0, 0.5, 0.5], ["Co", "1a", 0, 0, 0], ["Pd", "1c", 0.5, 0.5, 0]], "relaxed_in": "r²SCAN", "starting_structure": "a calculated one from the Alexandria database"}, "ground_state": {"method": "r²SCAN", "program": "dft", "energy_above_hull_meV_per_atom": 31, "magnetic_order": "antiferromagnetic"}, "notes_on_the_results": {"notes": ["The plasma frequency is 4.25 eV in the ab plane and 5.28 along c, with a root mean square of 4.62. On their own k-mesh, these sums have 0.47 states per eV and atom at the Fermi level.", "The resistivity times λ is 14.9 × 10⁻¹⁶ Ω m² in the ab plane and 10.2 along c, with a harmonic mean of 12.9.", "The remaining notes are on the crystal's structure and ground state.", "The crystal lies 31 meV per atom above another structure of this formula, one from Alexandria in space group P4/mmm too but with its atoms arranged differently."]}, "run_times": {"this_property": ["r²SCAN single point with band energies, 5 runs (8 atoms, 1,584 k-points, spin-polarised): from 11 s (bands at 66 k-points) to 39 s (bands at 381 k-points) on 16 vCPUs, summing to 2.4 min.", "BoltzTraP2, band interpolation and Boltzmann transport, 3 runs (8 atoms): from 9 s (10 bands, 159 irreducible k-points) to 11 s (10 bands, 381 irreducible k-points) on 4 vCPUs (AMD EPYC), summing to 30 s.", "Together these used 40 vCPU-minutes."]}}